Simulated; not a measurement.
{"formula": "Ru2AsP3", "space_group": "Pm", "property": "Mössbauer parameters", "of": {"nucleus": "99Ru"}, "method": {"name": "r²SCAN", "program": "dft", "known_error": "In our tests its isomer shifts missed 11 measured ones by 0.06 mm/s on average, of a range of 1.9."}, "notes": ["The parameters are for atoms at rest. Velocities are for the γ ray of 89.4 keV. The coupling is eQVzz, for the excited level's tabulated quadrupole moment Q of +231 mb (Stone, IAEA, INDC(NDS)-0833, 2021). A site's number counts its element's sites in the structure's order.", "The isomer shift is against Ru metal, from the density at the nucleus by a straight line that is fitted to the measured shifts of 11 sites. Four of those are complex ions, which we calculated in salts of our own choice. We haven't compared this nucleus's calculated couplings with measured ones.", "Where the asymmetry is near 1, the signs and Vzz's axis say little."], "caution": "The crystal's structure or ground state is in some doubt; see the notes after the results.", "structure": {"cell": {"a": 5.197, "b": 2.923, "c": 5.98, "beta": 90.81}, "sites": [["Ru", "1a", 0, 0, 0], ["Ru", "1b", 0.4843, 0.5, 0.5135], ["As", "1a", 0.8341, 0, 0.3807], ["P", "1a", 0.1681, 0, 0.6423], ["P", "1b", 0.332, 0.5, 0.134], ["P", "1b", 0.6586, 0.5, 0.882]], "relaxed_in": "r²SCAN", "starting_structure": "a calculated one from the Open Quantum Materials Database"}, "values": {"sites": {"Ru1": {"isomer_shift_mm_per_s": -0.28, "quadrupole_coupling_mm_per_s": 1.3, "Vzz_1e21_V_per_m2": 16.8, "asymmetry": 0.93, "Vzz_axis": "along b"}, "Ru2": {"isomer_shift_mm_per_s": -0.28, "quadrupole_coupling_mm_per_s": 1.23, "Vzz_1e21_V_per_m2": 15.8, "asymmetry": 0.81, "Vzz_axis": "along b"}}, "mean_isomer_shift_mm_per_s": -0.28}, "ground_state": {"method": "r²SCAN", "program": "dft", "energy_above_hull_meV_per_atom": 14, "magnetic_order": "none"}, "notes_on_the_results": {"notes": ["By Löwdin's projections, Ru1's d orbitals hold 7.39 electrons, and dxy + dx²−y² − (dxz + dyz)/2 − dz² is +0.24, with z along the axis of Vzz; Ru2's d orbitals hold 7.40 electrons, and dxy + dx²−y² − (dxz + dyz)/2 − dz² is +0.22, with z along the axis of Vzz. These counts move charge from anions to cations, so they compare only between sites with like neighbours, and to about 0.03 electron. A positive imbalance makes Vzz more positive, but uneven p orbitals, which aren't counted, often outweigh it.", "The remaining notes are on the crystal's structure and ground state.", "In r²SCAN, a gap as narrow as this crystal's is often half the real one, or less."]}, "run_times": {"this_property": ["r²SCAN single point with electric field gradients (6 atoms, 420 k-points): 15 s on 4 vCPUs (AMD EPYC).", "r²SCAN single point (6 atoms, 420 k-points): 19 s on 4 vCPUs (AMD EPYC).", "Together these used 2.3 vCPU-minutes."]}}